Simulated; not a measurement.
{"step": "SiIN(CH3)2* → N(CH3)2* + SiI*", "face": "C49-TiSi₂(021)", "about": "Part of a network of reactions for the thermal atomic layer deposition of TiSi2 on itself. The slab was cut from the crystal at rev-vdW-DF2's lattice (a = 3.537, b = 13.585, c = 3.572 Å), and is 8.6 Å thick, with its lowest 56% of atoms held and Si outermost. In rev-vdW-DF2 it had the lowest surface energy, by only 0.1%, of 34 endings of 9 low-index faces that aren't polar, each in its smallest cell, at chemical potentials midway between those of the film's equilibria with its two neighbouring solids. In rev-vdW-DF2's tests of this slab with Cl, CO and an adatom, a finer k-mesh than the energies' moved an energy of adsorption by up to 0.010 eV (0.7%), a wider cell (where the site was the same) by 0.01 eV (0.8%), and more held layers by 0.04 eV (3.3%), where the percentages are of those energies' mean size. By rev-vdW-DF2's static energies this ending would take up more Si even at the film's Si-poor limit, so a lone fragment here binds to a face that would probably be partly covered. The solid TiSi2 of a cycle's reactions is the usual form, against which this one's static energy is -0.015 eV an atom in rev-vdW-DF2. The film is taken to be this form of the crystal, though it may grow in another, or be amorphous.", "method": "Plane-wave PAW DFT in our DFT code. rev-vdW-DF2 made the structures and vibrations, from starts that learned potentials proposed, and r²SCAN+rVV10, optB88-vdW and RPBE are single points on those structures. optB88-vdW is close kin to rev-vdW-DF2, so their agreement shows little, and RPBE has no dispersion, so it binds large fragments too weakly. A star marks what is adsorbed. Each fragment is alone in its cell on a clean face, where a film that grows is crowded and rough. Energies are electronic, with no zero-point energy unless they say so. The slab is Ti30Si60, with its lowest 50 atoms held, in a cell of 1.36 nm² by 25 Å, with a dipole correction. Its k-mesh is 2×2 shifted for structures and 3×3 for energies, which are extrapolated from a Gaussian smearing of 0.2 eV. Each energy had a search for lower electronic states. rev-vdW-DF2's also tested for a magnet, and the other methods have spin only where it found one. Wavenumbers are with the slab held still, so by the reduced mass the stretch of a bond to one of its atoms is too low, by up to about half where that atom is much the lighter. Reactants and products are each at their lowest found, and apart, from runs that aren't among those timed here. Atoms count as bonded within 1.22 times the sum of their covalent radii plus 0.1 Å, and hollows of different stacking aren't told apart.", "search": "The learned potential PET-MAD began 18 scans and 40 guesses with the bonds half made, and refined the lowest, which it also tried at 24 other places. Another learned potential climbed from 32 copies of the lowest tops. DFT tried 4 of the lowest paths, and a lower one may exist. Moves between sites and conformers are taken to be faster than the step. One calculator jumped between all these structures, which is the likely cause of any warning on its trajectory's energy.", "known_errors": ["Against 15 barriers of small molecules on Ru, Rh, Ir and NiAl, derived from measurements (three are those of functionals that match molecular beams, one of them RPBE), the mean absolute error was 0.41 eV (46% of the mean size) in rev-vdW-DF2, 0.50 (55%) in r²SCAN+rVV10, 0.35 (39%) in optB88-vdW and 0.16 (18%) in RPBE. On average rev-vdW-DF2 put the 7 from the gas 0.56 eV (77%) too low, the 5 splittings on the surface 0.29 eV (31%) too low and the 3 recombinations 0.28 eV (22%) too high. In rev-vdW-DF2, 29 differences between them of over 0.2 eV (0.87 on average) were 58% off, and 86% had the right sign. So rev-vdW-DF2 missed our pass mark (0.2 eV and 25%, with differences under 50% off and 85% right in sign). RPBE met it. Trends between faces are barely tested. No measured case had a halogen, a precursor or a large ligand, or was on Mo or a silicide.", "A random 162 steps were searched again on PET-MAD alone, about three times as hard and from another seed. In rev-vdW-DF2 its top was over 0.1 eV lower (about 14% of a typical barrier) in 24, and that much higher in 11. Only 10 of the lower ones were converged saddles that lead to the products, and those were at most 0.5 eV lower.", "As a test of the program alone, VASP made r²SCAN+rVV10 single points on the same structures for 1099 steps of smaller fragments without spin. Its barriers differed from our DFT code's by a mean 0.004 eV (0.6% of their mean size), and by at most 0.03."], "outcome": "The top is a saddle that was converged on DFT's forces, with a negative curvature along its mode. DFT relaxations from its two sides gave the structures before and after it. Those could stop at 0.05 eV/Å, so either may be a shelf and no true minimum.", "top_above_the_reactants_eV": {"rev-vdW-DF2": 0.27, "r²SCAN+rVV10": 0.33, "optB88-vdW": 0.32, "RPBE": 0.21, "range": "0.12 eV, 42% of their mean size (0.06 eV without RPBE)"}, "reaction_energy_eV": {"rev-vdW-DF2": -0.43, "r²SCAN+rVV10": -0.46, "optB88-vdW": -0.36, "RPBE": -0.34, "range": "0.12 eV, 30% of their mean size (0.10 eV without RPBE)", "signs": "agree"}, "rates": {"about": "By transition-state theory, at kT/h over the highest in free energy of the top and the two sides, with no tunnelling, diffusion or count of equivalent paths. Where two fragments meet, a constant is per site, and is to be multiplied by both coverages. The adsorbate's atoms vibrate harmonically on a rigid slab, with imaginary modes and those under 50 cm⁻¹ raised to that, which understates the entropy of what is loosely bound.", "°C": [200, 300, 400], "forward": {"rev-vdW-DF2_zero_point_change_to_the_top_eV": -0.05, "rev-vdW-DF2_prefactor_over_the_top_at_300_°C_per_s": "1.3e+13", "log10_rate_constant_per_s": {"rev-vdW-DF2": [10.7, 11.1, 11.5], "r²SCAN+rVV10": [10.1, 10.7, 11.1], "optB88-vdW": [10.2, 10.7, 11.1], "RPBE": [11.3, 11.7, 11.9], "range": [1.2, 1.0, 0.8], "range_without_RPBE": [0.6, 0.4, 0.4]}}, "backward": {"rev-vdW-DF2_zero_point_change_to_the_top_eV": -0.03, "rev-vdW-DF2_prefactor_over_the_top_at_300_°C_per_s": "1.4e+13", "log10_rate_constant_per_s": {"rev-vdW-DF2": [6.0, 7.3, 8.2], "r²SCAN+rVV10": [5.0, 6.5, 7.5], "optB88-vdW": [6.1, 7.4, 8.3], "RPBE": [7.5, 8.5, 9.2], "range": [2.5, 2.0, 1.7], "range_without_RPBE": [1.1, 0.9, 0.8]}}}, "in_rev-vdW-DF2": {"apart": {"SiIN(CH3)2*": "N to 1 Si; Si to 2 Si and 1 Ti", "N(CH3)2*": "N to 1 Si and 1 Ti", "SiI*": "Si to 4 Si and 2 Ti"}, "along_the_path": {"before": {"eV_against_the_top_on_the_structures_mesh": -0.1, "parting_N5–Si10_Å": 1.99, "bonded": "N to 1 Si; Si to 3 Si and 2 Ti"}, "top": {"eV_against_the_top_on_the_structures_mesh": 0.0, "parting_N5–Si10_Å": 2.44, "bonded": "N to 1 Si; Si to 3 Si and 2 Ti"}, "after": {"eV_against_the_top_on_the_structures_mesh": -0.29, "parting_N5–Si10_Å": 3.5, "bonded": "N to 1 Si; Si to 4 Si and 2 Ti"}}, "at_the_top": {"bonds_to_the_slab_Å": {"N5–Si(s)": [1.82], "Si10–Si(s)": [2.55, 2.72, 2.72], "Si10–Ti(s)": [2.66, 2.66]}, "own_bonds_Å": {"C1–N5": 1.47, "N5–C6": 1.47, "Si10–I11": 2.54}, "bader_charge_e": -0.85, "bader_charges_e": {"C1": 0.31, "N5": -1.37, "C6": 0.31, "Si10": 0.23, "I11": -0.42}, "work_function_eV": {"clean": 4.95, "with_it": 4.58}, "d_band_centre_of_the_bonded_atoms_when_clean_eV": 1.01, "largest_move_of_a_slab_atom_Å": 0.16, "wavenumbers_cm-1": "110i 26 53 85 88 129 130 190 198 211 275 292 314 365 529 907 1017 1061 1115 1121 1205 1377 1402 1415 1422 1433 1441 2897 2899 2968 2970 3003 3004", "structure_Å": "C1 0.00 0.00 2.70; H2 0.65 0.88 2.89; H3 -0.30 -0.43 3.66; H4 -0.90 0.34 2.17; N5 0.71 -1.02 1.91; C6 1.81 -1.58 2.70; H7 2.26 -2.43 2.17; H8 1.42 -1.93 3.66; H9 2.60 -0.82 2.88; Si10 -0.71 -2.65 0.79; I11 -1.41 -3.45 3.10; Si(s) 0.90 -0.79 0.11; Ti(s) -1.53 -0.93 -1.07; Ti(s) 1.10 -3.22 -1.07; Si(s) -3.16 -2.92 -0.37; Si(s) -0.63 -5.11 -0.37"}}, "run_times": ["a search for a fragment's poses with the learned potential PET-MAD (101 atoms): 644 s on 16 vCPUs (AMD EPYC).", "a search for a step's saddles with the learned potential PET-MAD (101 atoms): 872 s on 16 vCPUs (Intel Xeon).", "rev-vdW-DF2 search for a saddle and its ends in our DFT code, with the learned potential PET-MAD choosing the steps, 2 runs (101 atoms): 370 to 853 s each on 16 vCPUs (AMD EPYC, Intel Xeon).", "rev-vdW-DF2 relaxation of a slab in our DFT code (90 atoms): 52 s on 16 vCPUs (Intel Xeon).", "rev-vdW-DF2 single point on a slab in our DFT code, with a search for lower electronic states, 3 runs (90 to 101 atoms): 31 to 292 s each on 16 vCPUs (AMD EPYC, Intel Xeon).", "r²SCAN+rVV10 single point on a slab in our DFT code, with a search for lower electronic states, 2 runs (90 to 101 atoms): 119 to 534 s each on 16 vCPUs (AMD EPYC, Intel Xeon).", "optB88-vdW single point on a slab in our DFT code, with a search for lower electronic states, 2 runs (90 to 101 atoms): 33 to 53 s each on 16 vCPUs (AMD EPYC).", "RPBE single point on a slab in our DFT code, with a search for lower electronic states, 2 runs (90 to 101 atoms): 44 to 52 s each on 16 vCPUs (AMD EPYC).", "searches for saddles and their ends with a learned potential, and not DFT (101 atoms): 26 s on one shared H100.", "rev-vdW-DF2 force constants of an adsorbate by finite differences in our DFT code, 2 runs (101 atoms): 640 to 1,052 s each on 16 vCPUs (AMD EPYC)."]}